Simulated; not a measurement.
{"formula": "MgPdGa", "space_group": "P-6m2", "property": "plasma frequency and Fermi velocity", "method": {"name": "r²SCAN", "program": "The DFT code and BoltzTraP2 26.3.1", "known_error": "In our tests on 28 metals, its plasma frequencies missed the measured ones by 13% in the median and were mostly too high, most of all in the magnets Fe and FeSn, at 1.7 and 2.6 times the measured."}, "notes": ["BoltzTraP2 interpolated the bands from 324 irreducible k-points. The sums over the Fermi surface are at 300 K, without spin–orbit coupling. The plasma frequency is Drude's, unscreened. All electrons are taken to have one mean free path λ, which isn't calculated. Correlations that make electrons heavier are left out."], "caution": "The crystal's structure or ground state is in some doubt; see the notes after the results.", "structure": {"cell": {"a": 4.364, "c": 2.976}, "sites": [["Mg", "1a", 0, 0, 0], ["Pd", "1d", "1/3", "2/3", 0.5], ["Ga", "1f", "2/3", "1/3", 0.5]], "relaxed_in": "r²SCAN", "starting_structure": "a calculated one from the Alexandria database"}, "values": {"plasma_frequency_eV": 6.51, "rms_fermi_velocity_1e5_m_per_s": 10.2, "resistivity_times_mean_free_path_1e-16_ohm_m2": 12.1, "lowest_plasma_frequency_eV": 4.96, "highest_plasma_frequency_eV": 7.16, "resistivity_times_mean_free_path_along_best_axis_1e-16_ohm_m2": 10.2, "resistivity_times_mean_free_path_along_worst_axis_1e-16_ohm_m2": 19.3}, "ground_state": {"method": "r²SCAN", "program": "dft", "energy_above_hull_meV_per_atom": 34, "magnetic_order": "none"}, "notes_on_the_results": {"notes": ["The plasma frequency is 7.16 eV in the ab plane and 4.96 along c, with a root mean square of 6.51. On their own k-mesh, these sums have 0.25 states per eV and atom at the Fermi level.", "The resistivity times λ is 10.2 × 10⁻¹⁶ Ω m² in the ab plane and 19.3 along c, with a harmonic mean of 12.1.", "The remaining notes are on the crystal's structure and ground state.", "The crystal lies 34 meV per atom above another structure of this formula, one built by analogy with a form of LiPdGa, in space group Pnma."]}, "run_times": {"this_property": ["r²SCAN single point with band energies, 3 runs (3 atoms, 1,053 k-points): from 9 s (bands at 144 k-points) to 16 s (bands at 320 k-points) on 4 vCPUs (Intel Xeon), summing to 38 s.", "BoltzTraP2, band interpolation and Boltzmann transport, 2 runs (3 atoms, 3 bands): 5 s (144 irreducible k-points) and 5 s (324 irreducible k-points) on 4 vCPUs (AMD EPYC).", "Together these used 3.2 vCPU-minutes."]}}